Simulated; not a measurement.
{"material": "amorphous Hf₈₄La₁₆ oxynitride with 49% N", "family": "amorphous high-κ oxides", "design": {"base": "Hf", "second": "La", "second_percent": 16, "third": null, "third_percent": 0, "fourth": null, "fourth_percent": 0, "nitrogen": 49}, "nominal_atomic_percent": {"Hf": 33.04, "La": 6.29, "N": 29.73, "O": 30.94}, "method": "One cell of this glass, which learned potentials quenched from the melt and DFT then relaxed. One cell's values scatter about the glass's. Springs kept the hot anions from pairing. So fast a quench leaves more disorder than a real glass has, and the composition may really crystallise or unmix. VASP then calculated the cells in r²SCAN+rVV10 at one k-point, without spin. A cell counts as relaxed if no force is over 0.15 eV/Å. A learned potential proposes how the ions follow a strain or a field, and directions in which it slides are pinned. That can leave one cell's modulus a fifth too high. The moduli are Voigt's averages, an upper bound. Neighbours are counted within 1.32 times the cation's usual distance to its three nearest anions, and their means are over the cations. The mean bond length averages each kind of bond's median. The formation energy is from the elements' crystals and molecules, whose runs had their own cutoff and k-meshes, with no correction. The electrons' responses are plain r²SCAN's. The spectrum is of independent electrons on a finer mesh, with the empty bands raised by HSE06's shift. Tauc's line is fitted where α is 30,000 to 200,000 per cm, and no gap is given where it ends well below the cells' lowest transitions. The index is at 633 nm, from ε∞ in a finite field, with that spectrum's dispersion.", "check_against_measurements": {"summary": "Against measurements on dense films and bulk glasses of oxides and oxynitrides, this method's mean error, and its root-mean-square error in a change, were: density 1% low and 5% (45 cases); Young's modulus 18% low and 21% (29 cases); index 1% high and 3% (34 cases); dielectric constant κ 3% low and 37% (76 cases); Tauc gap 13% low and 23% (31 cases, and 1 with no value). Over amorphous materials of all sorts, they were 1% high and 2% for 50 bond lengths, and 1% high and 13% for 53 coordination numbers. No formation energy or thermal conductivity was compared.", "properties": {"density": {"bar": "met", "least_change_taken_as_resolved": "12%"}, "Young's modulus": {"bar": "missed, with an error in a change of 21% (23% among films), against a bar of 11% and 64% for predicting no change", "least_change_taken_as_resolved": "26%"}, "refractive index": {"bar": "missed, with an error in a change of 4.1% among films, against a bar of 3.5% and 19% for predicting no change", "least_change_taken_as_resolved": "7%"}, "dielectric constant κ": {"bar": "missed, with an error in a change of 37% (45% among films), against a bar of 15% and 90% for predicting no change", "least_change_taken_as_resolved": "57%"}, "Tauc gap": {"bar": "missed, with an error in a change of 23%, against a bar of 9% and 39% for predicting no change", "least_change_taken_as_resolved": "26%"}, "mean bond length": {"bar": "missed, with an error in a change of 2.7% among films, against a bar of 2% and 22% for predicting no change", "least_change_taken_as_resolved": "4%"}, "mean coordination number": {"bar": "missed, with an error in a change of 13% (15% among films), against a bar of 10% and 69% for predicting no change", "least_change_taken_as_resolved": "17%"}}}, "atoms_in_the_cell": {"Hf": 34, "La": 7, "N": 31, "O": 32}, "density_g_per_cm3": 9.441, "youngs_modulus_gpa": 150.858, "mean_coordination": 6.049, "mean_bond_length_angstrom": 2.225, "formation_energy_ev_per_atom": -2.719, "static_dielectric_constant": 27.843, "refractive_index": 2.496, "tauc_gap_ev": 2.982, "bulk_modulus_gpa": 136.891, "shear_modulus_gpa": 57.303, "electronic_dielectric_constant": 5.82, "hse06_gap_between_levels_at_gamma_ev": 3.104, "failures": [], "structure_from_the_learned_potential": {"cubic_cell_side_angstrom": 11.185, "positions_angstrom": {"Hf": [[1.741, 4.66, 11.016], [6.007, 7.978, 11.134], [3.479, 4.688, 6.225], [4.483, 10.441, 6.406], [0.873, 2.44, 2.81], [8.077, 6.846, 8.978], [1.085, 2.282, 8.754], [4.958, 7.157, 4.022], [1.629, 1.81, 5.896], [5.834, 7.812, 6.878], [6.376, 4.581, 2.572], [3.67, 7.339, 9.258], [8.275, 2.22, 2.16], [5.05, 2.409, 4.31], [2.107, 10.98, 3.595], [0.593, 7.631, 2.975], [7.021, 1.096, 7.054], [5.339, 4.501, 10.203], [6.421, 4.715, 7.213], [3.618, 10.525, 9.37], [10.139, 10.8, 4.691], [10.393, 0.724, 0.774], [3.865, 2.215, 0.962], [6.785, 1.02, 10.618], [0.526, 5.239, 5.164], [7.04, 10.261, 4.782], [3.318, 7.698, 1.41], [7.106, 9.75, 8.854], [4.135, 2.424, 8.327], [9.898, 5.112, 2.187], [0.573, 5.866, 8.19], [5.101, 10.481, 1.493], [2.769, 4.907, 2.941], [1.93, 10.268, 0.544]], "La": [[10.535, 10.593, 8.514], [1.515, 8.512, 6.267], [8.46, 9.191, 1.762], [10.919, 7.688, 10.76], [9.331, 3.782, 10.308], [9.461, 2.87, 5.791], [8.76, 6.927, 4.932]], "N": [[1.909, 5.999, 6.552], [1.801, 3.596, 4.595], [6.072, 7.895, 8.963], [3.731, 8.925, 7.73], [6.46, 10.103, 10.968], [6.774, 9.813, 6.87], [5.35, 8.134, 1.903], [3.683, 0.304, 0.09], [7.636, 3.039, 7.149], [8.495, 0.548, 5.578], [10.261, 2.821, 2.098], [5.112, 0.423, 8.134], [1.957, 6.322, 9.736], [8.494, 1.667, 0.195], [4.516, 4.41, 3.853], [2.463, 3.132, 7.342], [2.221, 3.363, 1.566], [4.625, 4.659, 8.294], [7.557, 6.517, 6.997], [9.894, 7.245, 2.25], [0.048, 1.608, 7.209], [6.865, 2.868, 3.576], [3.745, 8.781, 10.713], [5.273, 8.895, 5.033], [5.0, 6.138, 6.002], [1.108, 0.574, 1.723], [2.949, 7.061, 3.44], [2.785, 0.055, 5.553], [1.325, 8.358, 1.184], [0.439, 1.068, 4.339], [8.107, 4.319, 1.44]], "O": [[5.788, 2.531, 9.79], [0.471, 4.063, 9.417], [7.921, 7.422, 11.09], [9.678, 4.854, 4.258], [2.852, 5.792, 1.087], [10.823, 9.969, 6.351], [7.164, 4.98, 9.363], [5.731, 0.652, 5.343], [0.721, 5.501, 3.037], [0.277, 7.854, 8.122], [4.991, 3.017, 6.315], [1.484, 10.098, 9.767], [0.741, 9.513, 3.892], [3.254, 9.879, 2.272], [2.641, 1.013, 8.802], [8.731, 9.236, 4.219], [9.854, 5.987, 9.283], [11.131, 7.208, 4.967], [9.294, 0.242, 2.535], [5.134, 3.927, 1.031], [4.817, 6.356, 10.758], [6.603, 10.52, 2.843], [3.281, 3.282, 10.277], [11.009, 5.169, 0.456], [7.952, 0.469, 8.818], [8.848, 8.814, 8.91], [3.784, 1.379, 2.991], [10.998, 1.465, 10.157], [10.63, 4.758, 6.772], [5.858, 1.295, 1.219], [10.19, 10.025, 0.151], [6.816, 6.288, 3.581]]}}, "structure_relaxed_by_dft": {"cubic_cell_side_angstrom": 11.2, "positions_angstrom": {"Hf": [[1.754, 4.648, 11.045], [6.015, 8.0, 11.142], [3.486, 4.717, 6.248], [4.507, 10.463, 6.41], [0.847, 2.428, 2.805], [8.083, 6.838, 8.985], [1.086, 2.28, 8.779], [4.957, 7.195, 4.014], [1.639, 1.811, 5.914], [5.825, 7.828, 6.885], [6.373, 4.58, 2.605], [3.656, 7.345, 9.262], [8.232, 2.191, 2.155], [5.041, 2.385, 4.34], [2.146, 11.003, 3.583], [0.601, 7.637, 2.988], [7.065, 1.101, 7.061], [5.344, 4.521, 10.225], [6.431, 4.715, 7.219], [3.614, 10.546, 9.389], [10.19, 10.8, 4.699], [10.388, 0.722, 0.758], [3.874, 2.224, 0.955], [6.79, 1.023, 10.617], [0.519, 5.257, 5.188], [7.073, 10.298, 4.787], [3.31, 7.708, 1.385], [7.116, 9.762, 8.86], [4.152, 2.427, 8.333], [9.896, 5.106, 2.201], [0.582, 5.876, 8.22], [5.105, 10.516, 1.51], [2.758, 4.899, 2.94], [1.901, 10.273, 0.531]], "La": [[10.534, 10.583, 8.534], [1.526, 8.516, 6.283], [8.463, 9.217, 1.766], [10.882, 7.642, 10.823], [9.356, 3.773, 10.327], [9.489, 2.892, 5.774], [8.773, 6.958, 4.944]], "N": [[1.9, 6.021, 6.559], [1.78, 3.606, 4.608], [6.095, 7.904, 8.971], [3.752, 8.941, 7.738], [6.454, 10.123, 10.983], [6.781, 9.834, 6.869], [5.358, 8.17, 1.901], [3.698, 0.317, 0.087], [7.665, 3.044, 7.138], [8.529, 0.545, 5.583], [10.239, 2.816, 2.131], [5.142, 0.413, 8.16], [1.957, 6.315, 9.773], [8.505, 1.659, 0.178], [4.508, 4.373, 3.867], [2.466, 3.148, 7.361], [2.217, 3.358, 1.568], [4.629, 4.696, 8.307], [7.552, 6.517, 7.005], [9.916, 7.258, 2.248], [0.054, 1.594, 7.228], [6.851, 2.851, 3.6], [3.72, 8.791, 10.717], [5.276, 8.928, 5.038], [4.997, 6.164, 5.992], [1.1, 0.582, 1.715], [2.95, 7.065, 3.429], [2.839, 0.099, 5.538], [1.318, 8.353, 1.181], [0.471, 1.051, 4.342], [8.1, 4.296, 1.461]], "O": [[5.786, 2.547, 9.802], [0.486, 4.07, 9.439], [7.938, 7.436, 11.101], [9.69, 4.878, 4.283], [2.854, 5.789, 1.098], [10.862, 9.979, 6.363], [7.174, 4.979, 9.368], [5.771, 0.666, 5.364], [0.716, 5.509, 3.051], [0.308, 7.87, 8.152], [4.993, 3.015, 6.35], [1.497, 10.167, 9.756], [0.784, 9.526, 3.902], [3.237, 9.884, 2.226], [2.674, 1.044, 8.818], [8.758, 9.263, 4.218], [9.871, 5.99, 9.276], [11.146, 7.224, 4.975], [9.301, 0.231, 2.517], [5.143, 3.946, 1.044], [4.814, 6.382, 10.769], [6.617, 10.55, 2.852], [3.303, 3.311, 10.305], [11.005, 5.157, 0.472], [7.976, 0.456, 8.837], [8.85, 8.809, 8.907], [3.813, 1.33, 2.973], [10.972, 1.491, 10.161], [10.648, 4.763, 6.792], [5.892, 1.311, 1.213], [10.247, 10.037, 0.142], [6.823, 6.298, 3.605]]}}, "run_times": ["melt and quench on the learned potential PET-MAD-S 1.6 (with VASP's single points, to correct its pressure), 6 runs (99 to 104 atoms): 9,704 to 12,654 s each on 4 vCPUs (AMD EPYC).", "r²SCAN+rVV10 relaxation in VASP, 6 runs (99 to 104 atoms): 1,315 to 2,783 s each on 16 vCPUs (AMD EPYC).", "r²SCAN response to a field in VASP, 4 runs (99 to 104 atoms): 1,594 to 4,060 s each on 16 vCPUs (AMD EPYC, Intel Xeon).", "r²SCAN+rVV10 force constants in VASP, 4 runs (99 to 104 atoms): 678 to 1,474 s each on 16 vCPUs (AMD EPYC, Intel Xeon).", "r²SCAN+rVV10 elastic constants in VASP, 6 runs (99 to 104 atoms): 1,087 to 4,432 s each on 16 vCPUs (AMD EPYC, Intel Xeon).", "HSE06 levels in VASP, 4 runs (99 to 104 atoms): 518 to 917 s each on 16 vCPUs (AMD EPYC).", "r²SCAN optical spectrum in VASP, 4 runs (99 to 104 atoms): 1,206 to 1,908 s each on 16 vCPUs (AMD EPYC)."]}